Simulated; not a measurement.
{"formula": "Cu0.25Ag0.75AlSe2", "space_group": "I-42d", "property": "random alloy", "of": {"alloy": "Cu1-xAgxAlSe2", "x": 0.75}, "method": {"name": "r²SCAN on a special quasirandom cell of 96 atoms, at 0 K and without the entropy of mixing; the gap is HSE06's without spin–orbit coupling, self-consistent on one k-point, plus what a dense mesh adds in the end members, and with degenerate band edges averaged", "program": "The DFT code, and icet 4.0 for the arrangement", "known_error": "In our tests on 14 alloys of tetrahedral semiconductors, the gap (with spin–orbit coupling, where that was calculated) was on average 0.2 eV narrower than the measured one (mostly at low temperature); outside the nitrides the bowing was on average 0.1 eV off, and usually too small; and six alloys' interaction parameters lay on average 0.03 eV from those fitted to phase diagrams, usually above."}, "notes": ["The gap with spin–orbit coupling is HSE06's, less the 0.03 eV that the coupling takes from the end members' gaps in r²SCAN, in proportion.", "The distances are means over each shared site's 4 nearest atoms.", "The formation energy is relative to fcc Ag, fcc Cu, fcc Al and trigonal Se."], "values": {"band_gap_eV": 2.21, "band_gap_with_spin_orbit_eV": 2.18, "gap_type": "direct", "valence_top_at": "Γ", "conduction_bottom_at": "Γ", "bowing_at_this_x_eV": 0.47, "end_members_gaps_in_this_structure_eV": {"CuAlSe2": 2.28, "AgAlSe2": 2.31}, "mixing_energy_meV_per_atom": 7.2, "interaction_parameter_eV_per_shared_site": 0.153, "formation_energy_eV_per_atom": -0.737, "density_g_per_cm3": 4.91, "volume_Å3_per_atom": 23.82, "volume_above_vegards_law_percent": -0.1, "mean_nearest_neighbour_distances_Å": {"Cu–Se": 2.46, "Ag–Se": 2.65}}, "structure": {"cell": {"a": 5.881, "c": 11.021}, "sites": [[{"Cu": 0.25, "Ag": 0.75}, "4a", 0, 0, 0], ["Al", "4b", 0, 0, 0.5], ["Se", "8d", 0.2788, 0.25, 0.125]], "relaxed_in": "r²SCAN", "starting_structure": "one between the relaxed CuAlSe2 and AgAlSe2, both begun in the structure of CuAlSe2, which is a measured one from the Crystallography Open Database"}, "ground_state": {"method": "r²SCAN", "program": "dft", "energy_above_hull_meV_per_atom": 7}, "notes_on_the_results": {"notes": ["The structure is the supercell's average, in CuAlSe2's symmetry, and the atoms lie up to 0.22 Å from its sites. A learned potential took the relaxation's first steps, and DFT finished it."]}, "run_times": {"this_property": ["r²SCAN single point, 2 runs (8 atoms): 6 s (245 k-points) and 9 s (75 k-points, spin-polarised) on 4 vCPUs.", "r²SCAN relaxation (8 atoms, 75 k-points, 4 steps): 11 s on 4 vCPUs (Intel Xeon Platinum 8488C).", "r²SCAN single point with band energies, 2 runs (8 atoms, 75 k-points): 7 s (bands at 38 k-points) and 8 s (bands at 11 k-points) on 4 vCPUs.", "The learned potential PET-MAD, first guess at the structure, which DFT may not use (8 atoms): 11 s on 4 vCPUs (AMD EPYC).", "r²SCAN single point, 5 runs (8 atoms): from 13 s (75 k-points, spin-polarised) to 15 s (96 k-points) on 4 vCPUs (AMD EPYC), summing to 69 s.", "r²SCAN relaxation, 2 runs (8 atoms): 11 s (32 k-points, 5 steps) and 13 s (75 k-points, 4 steps) on 4 vCPUs (AMD EPYC).", "r²SCAN relaxation (96 atoms, 2×2×2 k-mesh, 4 steps): 2.0 min on 16 vCPUs (AMD EPYC).", "r²SCAN single point with band energies, 4 runs (8 atoms): from 9 s (75 k-points, bands at 3 k-points) to 16 s (75 k-points, bands at 49 k-points) on 4 vCPUs (AMD EPYC), summing to 43 s.", "r²SCAN single point with band energies (96 atoms, 1 k-point, bands at 5 k-points): 62 s on 16 vCPUs (AMD EPYC).", "The learned potential PET-MAD, relaxations of the shaken end members, with the choice of their supercell (96 atoms): 63 s on 4 vCPUs (AMD EPYC).", "HSE06 single point with band energies, 4 runs (8 atoms, bands at 4 k-points): from 19 s (12 k-points) to 30 s (5×5×5 k-mesh) on 16 vCPUs (AMD EPYC), summing to 95 s.", "icet and the learned potential PET-MAD, search for a special quasirandom structure, and its relaxation to start DFT from (96 atoms): 70 s on 4 vCPUs (AMD EPYC).", "r²SCAN+SOC single point with band energies, 2 runs (8 atoms, 12 k-points, bands at 4 k-points): 22 to 23 s each on 4 vCPUs (AMD EPYC).", "HSE06 single point with unfolded bands (96 atoms, 1 k-point, bands at 2 k-points): 26 min on 32 vCPUs (AMD EPYC).", "Together these used 15 vCPU-hours.", "Its runs, timed or not, include those on its pure end members."]}}